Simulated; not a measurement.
{"formula": "CdMoTeO6", "space_group": "P-42_1m", "property": "an insulator's quasiparticle gap, as photoemission measures it", "method": {"name": "G₀W₀, starting from the crystal as relaxed in r²SCAN+rVV10", "program": "dft", "settings": {"start": "PBE"}, "as_run": ["G₀W₀ from PBE, by the DFT code, on the structure that r²SCAN+rVV10 relaxed in the DFT code, with the screening's full dependence on frequency and without spin–orbit coupling or phonons."], "by_quantity": ["band gap, least direct gap: G₀W₀ from PBE"], "in_general": "One step of many-body perturbation theory corrects a starting functional's band edges for screened exchange and correlation. Excitons, phonons and spin–orbit coupling, which usually lower absorption edges, are left out. Started from r²SCAN it averaged 0.1 eV above 24 simple solids' measured gaps, and started from HSE06 0.3, scattering by 0.2. From r²SCAN, shallow filled d levels left gaps too narrow, by 1.4 eV in CuCl and 0.5 in ZnO, probably partly because our basis is incomplete. The DFT code calculates the quasiparticle levels. Our own scripts extrapolate them in plane waves and k-points, interpolate the corrections onto the crystal's denser bands, and for heavy atoms may estimate spin–orbit coupling from its effect in r²SCAN.", "caveats": ["One step of GW depends on its start. From PBE it usually leaves gaps too narrow, most with shallow filled d levels, or where it more than doubles PBE's gap."]}, "notes": ["G₀W₀ from PBE, by the DFT code, on the structure that r²SCAN+rVV10 relaxed in the DFT code, with the screening's full dependence on frequency and without spin–orbit coupling or phonons."], "caution": "Some of these results are doubtful; see the notes after them.", "structure": {"cell": {"a": 5.261, "c": 8.991}, "sites": [["Cd", "2a", 0, 0, 0], ["Mo", "2c", 0, 0.5, 0.3155], ["Te", "2c", 0, 0.5, 0.7383], ["O", "4e", 0.1821, 0.6821, 0.4321], ["O", "4e", 0.2823, 0.7823, 0.7869], ["O", "4e", 0.306, 0.806, 0.1258]], "relaxed_in": "r²SCAN+rVV10", "starting_structure": "a measured one from the Crystallography Open Database"}, "values": {"band_gap_by_G₀W₀_from_PBE_in_eV": 4.87, "least_direct_gap_by_G₀W₀_from_PBE_in_eV": 4.92, "excess_of_the_least_direct_gap_over_the_band_gap_by_G₀W₀_from_PBE_in_eV": 0.06}, "notes_on_the_results": {"notes": ["Band gap by G₀W₀: 4.87 eV, indirect, from a point near k = (0.38, 0.38, 0.5) to R. The least direct gap is 4.92 eV, at R. Other k-points, in another valley or along a flat band, lie so near an edge in energy that whether the gap is direct is too close to tell. Taken at face value, the valence band is 0.02 eV lower at Γ than at a point near k = (0.38, 0.38, 0.5), and the conduction band is 0.03 eV higher at X than at R. In r²SCAN+rVV10 the valence-band top is at a point near k = (0.21, 0, 0.5), where G₀W₀'s band is too near its own top to tell which is higher. Here k is in the reciprocal axes of the conventional cell.", "In PBE, G₀W₀'s two edge states lie 3.21 eV apart. With bare exact exchange in place of PBE's exchange and correlation they would lie 12.0 eV apart, so screening takes back 7.1 eV. The quasiparticles' weights Z are 0.75 at the top and 0.77 at the bottom.", "Convergence: 32 k-points, with the screening and the empty bands cut off at 100 eV, give an unconverged 4.72 eV. Extrapolating the mesh, from 8 and 32 points, changes that by −0.01 eV. Extrapolating the basis, by runs with harder PAW files and cutoffs of up to 260 eV on a coarser mesh, and by a remainder that is fitted to higher cutoffs in small cells, changes it by +0.15 eV. An edge lies between the mesh's points, where the correction is interpolated. The numerical error is about ±0.06 eV, mostly from the basis."], "on_the_method": {"caveats": ["An edge lies between the mesh's points, where the correction is interpolated. The numerical error is about ±0.06 eV, mostly from the basis."], "uncertainty_of_the_calculation": {"band gap": "0.06 eV"}}}, "run_times": {"this_calculation": ["G₀W₀@PBE quasiparticle energies with their ground state, 4 runs (18 atoms): from 1.7 min (4 k-points, 651 bands, 100 eV screening cutoff) to 12 min (4 k-points, 1,284 bands, 165 eV screening cutoff) on 4 vCPUs (AMD EPYC), summing to 20 min.", "G₀W₀@PBE quasiparticle energies with their ground state, 2 runs (18 atoms): 6.8 min (32 k-points, 651 bands, 100 eV screening cutoff) and 9.5 min (4 k-points, 2,455 bands, 260 eV screening cutoff) on 16 vCPUs.", "r²SCAN+rVV10 single point with band energies (18 atoms, 36 k-points, bands at 3 k-points): 9 s on 4 vCPUs (AMD EPYC).", "r²SCAN single point, 2 runs (18 atoms): 18 s (36 k-points) and 24 s (150 k-points) on 4 vCPUs (AMD EPYC).", "r²SCAN single point with band energies, 4 runs (18 atoms, 36 k-points): from 9 s (bands at 3 k-points) to 32 s (bands at 45 k-points) on 4 vCPUs (AMD EPYC), summing to 81 s.", "r²SCAN+SOC single point with band energies (18 atoms, 36 k-points, with a search for the band edges over many further k-points): 16 s on 16 vCPUs (AMD EPYC).", "Together these used 5.9 vCPU-hours."]}}